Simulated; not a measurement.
{"formula": "AgSbTe", "space_group": "C2/m", "property": "relaxed structure and formation energy", "method": {"name": "r²SCAN+rVV10", "program": "dft"}, "notes": ["A learned potential took the relaxation's first steps, and DFT finished it. No distortion of lower symmetry was looked for, except any that an order of spins or orbitals brings, so the crystal may be unstable against one.", "The values with spin–orbit coupling rest on a further run, with no atom moved. All the others leave it out.", "The hull is built from a list of measured and predicted phases of these elements, in the same method. Most of those were relaxed by a learned potential and then loosely by DFT, which in a few left the potential's cell as it was.", "In our tests the cohesive energies of 22 transition metals missed by 0.4 eV per atom on average, and a compound carries its elements' errors in proportion.", "The states at the Fermi level are averaged over about 0.1 eV.", "The formation energy is relative to fcc Ag, rhombohedral Sb and trigonal Te.", "Our list of phases has no other structure of this formula, so none was compared."], "values": {"formation_energy_eV_per_atom": 0.005, "energy_above_hull_meV_per_atom": 82, "cohesive_energy_eV_per_atom": 2.82, "band_gap_eV": 0.0, "states_at_fermi_level_per_eV_per_atom": 0.33, "unenhanced_sommerfeld_coefficient_mJ_per_K2_per_mol_of_atoms": 0.78, "density_g_per_cm3": 7.43, "volume_Å3_per_atom": 26.63, "magnetic_order": "none", "formation_energy_with_spin_orbit_eV_per_atom": 0.009, "band_gap_with_spin_orbit_eV": 0.0, "states_at_fermi_level_with_spin_orbit_per_eV_per_atom": 0.34, "dimensions_of_bonding": 3, "is_polar": false, "nearest_neighbours_Å": {"Ag–Sb": 2.75, "Ag–Te": 2.76}, "neighbours": {"Ag": "3 Sb (1 at 2.75 and 2 at 2.94 Å) and 3 Te (1 at 2.76 and 2 at 3.03 Å)", "Sb": "3 Ag (1 at 2.75 and 2 at 2.94 Å) and 2 Te at 2.98 Å", "Te": "3 Ag (1 at 2.76 and 2 at 3.03 Å) and 2 Sb at 2.98 Å [TeAg₃Sb₂ square pyramid]"}, "shortest_distances_of_other_pairs_Å": {"Sb–Sb": 3.41}, "lowest_mixture_of_other_formulas": [{"formula": "Ag2Te", "space_group": "P2_1/c", "share_of_atoms": 0.5, "formation_energy_eV_per_atom": -0.081, "structure_is_from": "the Materials Project"}, {"formula": "Sb8Te9", "space_group": "R-3m", "share_of_atoms": 0.315, "formation_energy_eV_per_atom": -0.115}, {"formula": "Sb", "share_of_atoms": 0.185}], "energy_above_that_mixture_meV_per_atom": 82}, "structure": {"cell": {"a": 12.589, "b": 4.11, "c": 7.917, "beta": 128.73}, "sites": [["Ag", "4i", 0.2423, 0, 0.235], ["Sb", "4i", 0.1184, 0, 0.4236], ["Te", "4i", 0.4113, 0, 0.1244]], "relaxed_in": "r²SCAN+rVV10", "before_relaxation": {"source": "a calculated one from the Alexandria database", "space_group": "C2/m", "cell": {"a": 12.746, "b": 4.136, "c": 8.077, "beta": 128.72}, "sites": [["Ag", "4i", 0.243, 0, 0.2363], ["Sb", "4i", 0.1176, 0, 0.4207], ["Te", "4i", 0.4102, 0, 0.1248]]}}, "notes_on_the_results": {"notes": ["Through its 3 Te, Ag shares edges with 2 Ag, and corners with 2 Ag (Ag–Te–Ag 85°). That count leaves out Sb.", "No lower state came from starting with parallel spins."], "on_the_method": {"known_error": "On compounds with a large volume per atom in our tests, it missed measured formation enthalpies by 0.06 eV per atom and volumes by 1.7% on average. Its competing phases and elements may have used any of our builds. Put on one zero, their energies agreed within 0.13 meV per atom in nine of ten, but about one magnetic run in fifty ended in another state."}}, "run_times": {"relaxation_and_ground_state": ["The learned potential PET-MAD, first guess at the structure, which DFT may not use (6 atoms): 14 s on 4 vCPUs (AMD EPYC).", "r²SCAN+rVV10 single point, 2 runs (6 atoms): 11 s (72 k-points, spin-polarised) and 11 s (240 k-points, light settings) on 4 vCPUs (AMD EPYC).", "r²SCAN+rVV10 single point, 3 runs (6 atoms): from 7 s (240 k-points, spin-polarised, light settings) to 8 s (540 k-points) on 16 vCPUs (AMD EPYC), summing to 23 s.", "r²SCAN+rVV10 relaxation, 2 runs (6 atoms): 13 s (240 k-points, 6 steps) and 18 s (540 k-points, 5 steps) on 16 vCPUs (AMD EPYC).", "r²SCAN+rVV10 single point with band energies (6 atoms, 288 k-points, bands at 377 k-points): 15 s on 16 vCPUs (AMD EPYC).", "r²SCAN+rVV10 single point with density of states (6 atoms, 135 k-points, 1,080-point k-mesh for the density of states): 9 s on 16 vCPUs (AMD EPYC).", "r²SCAN+rVV10+SOC single point with density of states (6 atoms, 135 k-points, 1,080-point k-mesh for the density of states): 33 s on 16 vCPUs (AMD EPYC).", "Together these used 32 vCPU-minutes."]}}